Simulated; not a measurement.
{"formula": "CsTl2LaF6", "space_group": "R3", "property": "effective masses", "method": {"name": "r²SCAN without spin–orbit coupling or phonons, as the bare bands' conductivity masses, averaged over each edge's carriers at 300 K", "program": "The DFT code and BoltzTraP2 26.3.1"}, "notes": ["A carrier's mass is the harmonic mean over directions.", "The distance to the next band is the least at one k-point, among the states within 0.1 eV of the edge.", "Spin–orbit coupling on its heavy atoms can change the masses markedly.", "Coordinates of k are in the reciprocal axes of the conventional cell.", "The remaining notes are on the crystal's structure and ground state.", "Without spin–orbit coupling, the gap in r²SCAN of a halide of Tl or Pb is typically about 10% too narrow.", "With spin–orbit coupling a gap in r²SCAN is usually too narrow, so it needn't be nearer the real one than the gap without."], "caution": "Some of these results are doubtful; see the notes after them.", "values": {"electron_mass_mₑ": 0.66, "electron_masses_by_direction_mₑ": {"in the ab plane": 0.69, "along c": 0.59}, "electron_density_of_states_mass_mₑ": 1.4, "effective_density_of_conduction_states_at_300_K_per_cm3": 4.2e+19, "conduction_bottom_at": "zone-boundary point k = (0, 0.5, 1)", "distance_to_the_next_conduction_band_eV": 0.73, "hole_mass_mₑ": 5.4, "hole_masses_by_direction_mₑ": {"in the ab plane": 4.5, "along c": 8.5}, "hole_density_of_states_mass_mₑ": 5.6, "effective_density_of_valence_states_at_300_K_per_cm3": 3.4e+20, "valence_top_at": "Γ", "distance_to_the_next_valence_band_eV": 0.32}, "structure": {"cell": {"a": 6.98, "c": 16.564}, "sites": [["Cs", "3a", 0, 0, 0], ["Tl", "3a", 0, 0, 0.2358], ["Tl", "3a", 0, 0, 0.7416], ["La", "3a", 0, 0, 0.5175], ["F", "9b", 0.0657, 0.7257, 0.1256], ["F", "9b", 0.1037, 0.4148, 0.2838]], "relaxed_in": "r²SCAN", "starting_structure": "a calculated one from the Alexandria database"}, "ground_state": {"method": "r²SCAN", "program": "dft", "energy_above_hull_meV_per_atom": 90, "magnetic_order": "none"}, "notes_on_the_results": {"on_the_method": {"known_error": "We have no test on bands as narrow as its holes', whose masses depend strongly on the functional, and whose real carriers often hop as small polarons."}}, "run_times": {"this_property": ["r²SCAN single point with band energies, 2 runs (10 atoms, 50 k-points): 24 s (bands at 40 k-points) and 36 s (bands at 81 k-points) on 4 vCPUs (Intel Xeon).", "r²SCAN single point with band energies, 4 runs (10 atoms, 50 k-points): from 19 s (bands at 266 k-points) to 42 s (bands at 320 k-points) on 16 vCPUs (Intel Xeon), summing to 2.1 min.", "BoltzTraP2, band interpolation and Boltzmann transport (10 atoms, 3 bands, 639 irreducible k-points): 27 s on 4 vCPUs (AMD EPYC).", "Together these used 39 vCPU-minutes."]}}